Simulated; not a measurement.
{"material": "amorphous SiO₂/largely crystalline HfO₂ with an oxide layer of 50% Gd and 50% P", "family": "dipole layers between amorphous silica and largely crystalline hafnia", "design": {"dopant": "P", "codopant": "Gd", "share": 50}, "added_cations_1e14_per_cm2": {"Gd": 3.63, "P": 3.63}, "method": "Learned potentials made this structure. NEP89 quenched the two films, and PET-MAD relaxed them, and then, with every mass set to 25 u, melted the middle of the stack at 5000 K, held it at 3200 K for 4.5 ps, cooled it to 1400 K in 9 ps and then to 100 K, and relaxed it. r²SCAN in VASP at 420 eV (PAW, Γ point, dipole correction) then relaxed it for up to 12 steps, towards 0.12 eV/Å. Atoms tagged 0 stayed where the potentials put them, and those tagged 2 moved as one body. A threshold shift is the vacuum step of a blank, which is the same stack with a layer of HfO₂, less this stack's. The learned potential is poor for open 4f shells, so it melted Y in place of Gd, and only the DFT relaxation tells the two apart. There Gd is trivalent, with its 4f electrons held in the core, so their levels are left out of the gap. In trials with P alone, no chain of bonds joined the silica to the hafnia in 3 of 16 cells. The shift of such a cell is that of two separate faces with the oxide between them, and not of a bonded gate stack. Our DFT code has no PAW file of Eu, Gd or Yb with 4f in the core, so VASP calculated these cells. The undoped ones are our DFT code's.", "check_against_measurements": "This method missed its check: for six elements, differences between mean shifts were 0.32 V off, where 0.25 was allowed and predicting no change gives 0.44. That supports a large change's direction, and not its size. The other quantities are unchecked. Measured with Gd alone, in other stacks: about −0.35 V from a cap of unknown dose, though +0.11 V without the gate's silicon overlayer (Caraveo-Frescas et al., Applied Physics Letters, 2012). No measured shift was compared for P.", "limits": "There is no silicon channel, gate metal or fixed charge, and the layer was put at the interface by hand. The potentials have no explicit long-range electrostatics. PET-MAD's energies favour large dipoles more than r²SCAN's do, so it probably exaggerates differences between layers. The slab's free faces can set its gap. The melt's height is fixed by an assumed volume for each oxide, which the added thickness mostly repeats.", "note": "This is one small glass. Its step scatters from glass to glass by 0.6 to 1.2 V, depending on the layer, so only the mean of many is a prediction. A state's shares are of its weight inside VASP's PAW spheres, and another division would give other shares.", "zero_of_the_shifts": "The blank only adds HfO₂ to HfO₂, which should shift nothing, yet its vacuum step lies 0.26 ± 0.05 V from that of the stack with no layer, for an unknown cause. So the zero of these shifts is unsure by about that much, and those from the blank were mostly more negative than the measured ones.", "threshold_shift_of_all_cells_V": {"mean": -0.364, "standard_error": 0.089, "cells": 127, "mean_from_the_stack_with_no_layer": -0.092}, "r2SCAN": {"vacuum_step_hafnia_less_silica_eV": -1.653, "slab_gap_eV": 4.208, "highest_filled_state_shares": {"O": 0.88, "Si": 0.0, "Hf": 0.08, "P": 0.0, "Gd": 0.04}, "lowest_empty_state_shares": {"O": 0.14, "Si": 0.0, "Hf": 0.86, "P": 0.0, "Gd": 0.0}, "threshold_shift_V": 0.16, "largest_force_left_eV_per_angstrom": 0.105, "dopants": {"Gd": {"effective_coordination_number": 4.92, "oxygen_bond_angstrom": 2.254, "share_of_its_oxygens_on_Si": 0.17, "share_of_its_oxygens_on_Hf": 0.5}, "P": {"effective_coordination_number": 3.92, "oxygen_bond_angstrom": 1.533, "share_of_its_oxygens_on_Si": 0.27, "share_of_its_oxygens_on_Hf": 0.27}}, "Si_O_Si_bridges": 44, "oxygens_on_one_Si": 8, "O_O_bonds": 0}, "HSE06_on_that_structure": {"slab_gap_eV": 5.301}, "structure_from_the_learned_potentials": {"cell_angstrom": [10.5, 10.5, 30.0], "elements": "O Si Si O O Si Si O O Si O O Si O O O O O Si O O O O O O O O O Si O O Si O O O Si Si O O O Si O O O Si O O Si O O Si Si Si O Si O O O O Si O O Si Si Si O Si Si O O O O Hf Hf O Hf Hf O O O Hf Hf O O O O O O O O O O Hf O O O Hf Hf Hf O O O O O O Hf O Hf O O O O O O O O O Hf Hf Hf O O O Hf O O O Hf O O Hf Hf Hf O O Hf O O Hf O O Hf O Hf O O O O P O O Gd Gd O Gd P O P O O O O O O Gd O P O", "tags": "100010111110100100110000101010101110111100001000010111000110101000100110121112112212122212122221121221112221121211222221211111121211212222111122111111111111111111111111", "positions_angstrom": [[0.121, 10.435, 10.194], [2.773, 7.508, 6.169], [5.548, 6.995, 6.973], [3.584, 1.217, 7.914], [2.892, 1.799, 10.456], [3.217, 6.475, 8.68], [0.048, 4.808, 10.581], [1.337, 3.836, 10.544], [4.348, 10.108, 10.216], [4.827, 9.726, 11.786], [8.306, 2.51, 9.266], [2.497, 7.604, 7.769], [2.812, 3.349, 10.921], [8.548, 8.969, 6.011], [0.393, 4.509, 6.748], [6.104, 6.151, 13.464], [6.854, 7.806, 7.485], [10.115, 5.268, 9.111], [4.017, 1.06, 9.513], [5.977, 2.642, 15.046], [9.142, 8.653, 8.582], [6.147, 5.694, 6.212], [2.276, 0.732, 5.782], [8.913, 0.657, 7.548], [3.641, 6.25, 12.948], [10.33, 0.14, 5.404], [0.74, 0.537, 12.799], [8.212, 4.478, 7.455], [0.126, 9.989, 11.792], [4.796, 1.503, 5.632], [9.288, 4.038, 11.235], [2.027, 4.667, 6.702], [2.798, 6.819, 10.249], [8.304, 4.444, 18.947], [5.346, 1.97, 9.794], [0.05, 9.358, 9.002], [5.453, 3.586, 9.644], [3.796, 10.309, 12.829], [6.343, 10.246, 12.053], [1.062, 8.598, 11.923], [6.69, 4.342, 6.912], [7.545, 0.778, 5.288], [4.416, 7.71, 6.017], [2.776, 3.269, 6.292], [7.744, 0.235, 11.44], [5.593, 3.934, 8.055], [2.401, 5.958, 5.734], [9.656, 5.201, 7.563], [9.346, 6.672, 6.952], [7.929, 1.84, 11.766], [8.824, 0.057, 6.016], [3.007, 4.874, 13.536], [1.346, 7.4, 10.826], [0.736, 8.004, 9.502], [1.202, 10.078, 6.109], [2.55, 5.073, 8.19], [4.798, 6.534, 8.334], [0.483, 6.139, 11.38], [4.051, 4.169, 10.227], [6.364, 1.635, 6.045], [6.704, 4.011, 10.596], [6.475, 1.238, 7.627], [8.066, 3.109, 10.76], [3.366, 1.736, 6.399], [7.773, 1.135, 8.61], [0.888, 9.844, 7.7], [4.208, 4.589, 16.469], [8.456, 7.984, 7.277], [6.737, 3.186, 5.8], [5.747, 5.083, 16.652], [7.592, 0.087, 9.82], [1.851, 8.677, 5.516], [4.291, 3.012, 20.655], [4.542, 2.15, 24.286], [8.118, 9.752, 19.034], [8.167, 3.317, 20.628], [1.096, 8.87, 20.49], [2.791, 1.002, 24.71], [0.122, 6.594, 15.2], [9.799, 9.936, 21.028], [2.789, 10.068, 23.183], [6.294, 10.066, 23.181], [9.433, 4.734, 14.019], [4.542, 3.403, 22.704], [0.702, 9.91, 18.744], [6.294, 8.694, 24.651], [9.792, 8.693, 24.662], [8.053, 8.655, 22.7], [4.831, 9.396, 18.513], [2.79, 6.255, 24.712], [6.27, 9.436, 20.87], [4.542, 0.679, 22.896], [9.789, 4.813, 23.187], [8.041, 5.931, 22.892], [6.293, 1.002, 24.709], [4.408, 4.199, 19.083], [8.201, 8.522, 20.581], [4.541, 7.401, 24.283], [2.972, 5.711, 19.273], [1.034, 8.655, 22.7], [8.044, 3.405, 22.703], [9.866, 2.101, 20.957], [3.744, 4.557, 14.901], [2.199, 9.477, 15.842], [1.041, 0.682, 22.894], [2.788, 4.814, 23.19], [4.54, 5.928, 22.897], [0.994, 3.316, 20.503], [6.344, 4.246, 20.966], [6.293, 3.443, 24.658], [0.846, 1.269, 15.735], [8.044, 0.682, 22.891], [0.228, 2.502, 18.672], [9.74, 4.676, 21.075], [1.041, 3.404, 22.707], [2.788, 8.694, 24.651], [6.292, 6.253, 24.71], [8.044, 2.149, 24.285], [6.292, 4.815, 23.186], [6.342, 0.346, 19.001], [4.543, 8.654, 22.7], [2.538, 2.131, 20.455], [2.437, 7.653, 19.638], [9.624, 0.797, 19.371], [8.482, 3.386, 16.24], [5.298, 1.41, 20.209], [9.418, 0.763, 17.295], [8.043, 7.401, 24.282], [4.78, 6.755, 19.84], [9.787, 3.441, 24.661], [10.14, 2.621, 16.74], [0.426, 10.034, 16.714], [1.038, 7.402, 24.284], [2.766, 4.66, 21.079], [9.788, 6.249, 24.712], [9.792, 10.063, 23.185], [9.792, 0.998, 24.712], [1.039, 5.93, 22.896], [4.39, 8.619, 20.371], [4.29, 0.764, 15.526], [2.83, 9.759, 21.076], [9.673, 5.886, 19.339], [2.792, 3.444, 24.662], [1.041, 2.148, 24.289], [9.638, 8.694, 15.926], [3.048, 3.573, 12.547], [7.763, 6.895, 19.595], [10.091, 7.47, 20.514], [0.217, 5.09, 14.685], [6.002, 1.205, 17.185], [1.416, 5.186, 13.711], [2.353, 0.625, 14.137], [7.294, 4.619, 15.003], [4.68, 7.892, 14.607], [4.207, 9.156, 16.309], [9.5, 7.192, 16.177], [1.034, 5.009, 19.187], [4.948, 7.098, 13.316], [0.667, 4.209, 15.84], [8.986, 9.86, 12.033], [7.803, 1.75, 19.437], [4.171, 2.927, 16.767], [5.001, 8.07, 12.082], [10.012, 6.898, 17.589], [6.282, 5.392, 18.896], [3.229, 5.6, 17.259], [5.178, 1.914, 16.086], [8.157, 6.596, 15.896]]}, "structure_after_r2SCAN": {"cell_angstrom": [10.5, 10.5, 30.0], "elements": "O Si Si O O Si Si O O Si O O Si O O O O O Si O O O O O O O O O Si O O Si O O O Si Si O O O Si O O O Si O O Si O O Si Si Si O Si O O O O Si O O Si Si Si O Si Si O O O O Hf Hf O Hf Hf O O O Hf Hf O O O O O O O O O O Hf O O O Hf Hf Hf O O O O O O Hf O Hf O O O O O O O O O Hf Hf Hf O O O Hf O O O Hf O O Hf Hf Hf O O Hf O O Hf O O Hf O Hf O O O O P O O Gd Gd O Gd P O P O O O O O O Gd O P O", "tags": "100010111110100100110000101010101110111100001000010111000110101000100110121112112212122212122221121221112221121211222221211111121211212222111122111111111111111111111111", "positions_angstrom": [[0.102, 10.445, 10.182], [2.773, 7.508, 6.169], [5.548, 6.995, 6.973], [3.584, 1.217, 7.914], [2.876, 1.824, 10.435], [3.217, 6.475, 8.68], [0.034, 4.832, 10.589], [1.339, 3.882, 10.577], [4.322, 10.121, 10.192], [4.786, 9.751, 11.761], [8.31, 2.51, 9.26], [2.497, 7.604, 7.769], [2.809, 3.368, 10.909], [8.548, 8.969, 6.011], [0.393, 4.509, 6.748], [6.076, 6.207, 13.37], [6.854, 7.806, 7.485], [10.115, 5.268, 9.111], [4.006, 1.075, 9.503], [6.05, 2.764, 15.014], [9.142, 8.653, 8.582], [6.147, 5.694, 6.212], [2.276, 0.732, 5.782], [8.913, 0.657, 7.548], [3.624, 6.257, 12.879], [10.33, 0.14, 5.404], [0.693, 0.602, 12.737], [8.212, 4.478, 7.455], [0.093, 10.002, 11.778], [4.796, 1.503, 5.632], [9.284, 4.04, 11.233], [2.027, 4.667, 6.702], [2.782, 6.818, 10.247], [8.265, 4.53, 18.884], [5.334, 1.984, 9.798], [0.05, 9.358, 9.002], [5.451, 3.598, 9.644], [3.743, 10.33, 12.797], [6.3, 10.271, 12.046], [1.041, 8.626, 11.919], [6.69, 4.342, 6.912], [7.545, 0.778, 5.288], [4.416, 7.71, 6.017], [2.776, 3.269, 6.292], [7.71, 0.243, 11.44], [5.593, 3.934, 8.055], [2.401, 5.958, 5.734], [9.656, 5.201, 7.563], [9.346, 6.672, 6.952], [7.912, 1.848, 11.758], [8.824, 0.057, 6.016], [2.996, 4.895, 13.496], [1.337, 7.418, 10.832], [0.744, 8.012, 9.497], [1.202, 10.078, 6.109], [2.55, 5.073, 8.19], [4.798, 6.534, 8.334], [0.445, 6.176, 11.377], [4.053, 4.19, 10.235], [6.364, 1.635, 6.045], [6.709, 4.021, 10.585], [6.475, 1.238, 7.627], [8.065, 3.113, 10.75], [3.366, 1.736, 6.399], [7.773, 1.135, 8.61], [0.888, 9.844, 7.7], [4.188, 4.676, 16.43], [8.456, 7.984, 7.277], [6.737, 3.186, 5.8], [5.706, 5.234, 16.572], [7.575, 0.092, 9.819], [1.851, 8.677, 5.516], [4.227, 3.096, 20.55], [4.473, 2.193, 24.176], [8.065, 9.828, 18.934], [8.107, 3.386, 20.527], [1.036, 8.958, 20.386], [2.722, 1.045, 24.6], [0.165, 6.65, 15.164], [9.737, 10.019, 20.929], [2.72, 10.111, 23.073], [6.226, 10.109, 23.071], [9.443, 4.838, 13.951], [4.473, 3.446, 22.594], [0.659, 10.004, 18.652], [6.225, 8.736, 24.541], [9.723, 8.736, 24.552], [7.984, 8.698, 22.59], [4.795, 9.467, 18.437], [2.721, 6.298, 24.602], [6.21, 9.534, 20.776], [4.473, 0.722, 22.785], [9.72, 4.856, 23.077], [7.972, 5.974, 22.782], [6.224, 1.044, 24.599], [4.329, 4.298, 19.0], [8.156, 8.614, 20.481], [4.472, 7.444, 24.173], [2.903, 5.8, 19.197], [0.965, 8.698, 22.59], [7.975, 3.448, 22.592], [9.804, 2.181, 20.846], [3.713, 4.578, 14.867], [2.217, 9.692, 15.778], [0.972, 0.725, 22.784], [2.72, 4.857, 23.08], [4.472, 5.971, 22.786], [0.935, 3.392, 20.404], [6.282, 4.302, 20.876], [6.224, 3.486, 24.547], [0.807, 1.405, 15.65], [7.975, 0.725, 22.781], [0.194, 2.584, 18.596], [9.679, 4.748, 20.99], [0.972, 3.447, 22.597], [2.719, 8.737, 24.541], [6.223, 6.296, 24.6], [7.975, 2.192, 24.175], [6.223, 4.858, 23.076], [6.29, 0.405, 18.928], [4.474, 8.696, 22.59], [2.479, 2.225, 20.357], [2.372, 7.736, 19.569], [9.565, 0.875, 19.27], [8.479, 3.558, 16.229], [5.232, 1.513, 20.076], [9.397, 0.858, 17.206], [7.974, 7.444, 24.172], [4.697, 6.84, 19.801], [9.718, 3.484, 24.551], [10.103, 2.72, 16.683], [0.444, 10.178, 16.624], [0.969, 7.445, 24.174], [2.702, 4.738, 20.986], [9.72, 6.292, 24.602], [9.723, 10.106, 23.075], [9.723, 1.041, 24.602], [0.97, 5.972, 22.786], [4.317, 8.703, 20.278], [4.314, 0.948, 15.349], [2.758, 9.832, 20.988], [9.621, 5.969, 19.276], [2.723, 3.487, 24.552], [0.972, 2.191, 24.179], [9.725, 8.776, 15.852], [3.04, 3.548, 12.552], [7.727, 6.992, 19.516], [10.034, 7.572, 20.403], [0.224, 5.156, 14.63], [5.973, 1.196, 17.073], [1.411, 5.217, 13.645], [2.341, 0.931, 14.006], [7.297, 4.755, 14.917], [4.632, 7.925, 14.512], [4.252, 9.344, 16.155], [9.533, 7.283, 16.099], [0.972, 5.1, 19.116], [4.911, 7.132, 13.235], [0.671, 4.258, 15.764], [8.955, 9.863, 12.024], [7.745, 1.812, 19.354], [4.247, 3.015, 16.743], [4.953, 8.097, 12.008], [9.964, 6.952, 17.522], [6.231, 5.5, 18.815], [3.167, 5.662, 17.198], [5.216, 2.019, 16.001], [8.183, 6.743, 15.769]]}, "run_times": ["melt and quench of 2 cells with the learned potential PET-MAD, 64 runs (168 atoms): 2,026 to 5,715 s each on 4 vCPUs (AMD EPYC, Intel Xeon).", "r²SCAN relaxation in VASP, 127 runs (168 atoms): 1,042 to 12,945 s each on 16 vCPUs (AMD EPYC, Intel Xeon).", "HSE06 single point in VASP, 4 runs (168 atoms): 2,112 to 3,821 s each on 16 vCPUs (AMD EPYC)."]}